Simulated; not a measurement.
{"series": "Si2H6* → SiH3SiH2* + H* on CsCl-type RuSi(110)", "what_changes": "the layer that covers the face", "about": "These values are gathered from the members' own records, and the series may have further members that aren't given here. A pair of members is compared in the methods that have both. The methods disagree on it if two put it in opposite orders, each by more than any stated margin, and it's otherwise too close to tell if one is within that margin. Signs are counted likewise. A percentage is null where the mean size is within the margin. Agreement between methods doesn't show that they're right.", "quantities": [{"quantity": "the top above the free molecule, in eV", "methods_and_checks": ["Plane-wave PAW DFT. rev-vdW-DF2 made the structures and vibrations, from starts that learned potentials proposed, and r²SCAN+rVV10, optB88-vdW and RPBE are single points on those structures. optB88-vdW is close kin to rev-vdW-DF2, so their agreement shows little. RPBE has no dispersion, so it binds large fragments too weakly, to the slab and to each other. A star marks what is adsorbed. Energies are electronic, with no zero-point energy unless they say so. PET-MAD ran with D3 dispersion. A covered cell keeps its whole layer, and no barrier to getting through that is counted. Against 15 barriers of small molecules on Ru, Rh, Ir and NiAl, derived from measurements (three are those of functionals that match molecular beams, one of them RPBE), the mean absolute error was 0.41 eV (46% of the mean size) in rev-vdW-DF2, 0.50 (55%) in r²SCAN+rVV10, 0.35 (39%) in optB88-vdW and 0.16 (18%) in RPBE. On average rev-vdW-DF2 put the 7 from the gas 0.56 eV (77%) too low, the 5 splittings on the surface 0.29 eV (31%) too low and the 3 recombinations 0.28 eV (22%) too high. In rev-vdW-DF2, 29 differences between them of over 0.2 eV (0.87 on average) were 58% off, and 86% had the right sign. So rev-vdW-DF2 missed our pass mark (0.2 eV and 25%, with differences under 50% off and 85% right in sign). RPBE met it. Trends between faces are barely tested. No measured case had a halogen, a precursor or a large ligand, or was on Mo or a silicide. That check is of clean faces. Among spectators only two values were checked, water's binding among O on Ru and CO's barrier to burning among O on Rh (with 0.44 of a layer, against the measured 0.5), and the mean absolute error was 0.18 eV (20% of the mean size) in rev-vdW-DF2, 0.33 (37%) in r²SCAN+rVV10, 0.18 (21%) in optB88-vdW and 0.27 (30%) in RPBE. These are too few for a pass."], "members": [{"member": "none", "rev-vdW-DF2": -2.32, "r²SCAN+rVV10": -2.54, "optB88-vdW": -2.01, "RPBE": -1.2}, {"member": "tmm*, 2 in the cell, or 2.1 a nm² (tmm is trimethylenemethane, C4H6)", "note": "Its own record lists doubts.", "rev-vdW-DF2": -2.14, "r²SCAN+rVV10": -2.32, "optB88-vdW": -1.92, "RPBE": -0.74}, {"member": "PF3*, 3 in the cell, or 3.1 a nm²", "note": "Its own record lists doubts.", "rev-vdW-DF2": -1.41, "r²SCAN+rVV10": -1.64, "optB88-vdW": -1.17, "RPBE": 0.09}, {"member": "CO*, 6 in the cell, or 6.2 a nm²", "note": "Its own record lists doubts.", "rev-vdW-DF2": -0.52, "r²SCAN+rVV10": -0.62, "optB88-vdW": -0.5, "RPBE": 0.58}, {"member": "Cl*, 7 in the cell, or 7.2 a nm²", "note": "Its own record lists doubts. ", "rev-vdW-DF2": -0.97, "r²SCAN+rVV10": -1.01, "optB88-vdW": -0.87, "RPBE": 0.71}, {"member": "O*, 13 in the cell, or 13.4 a nm²", "note": "Its own record lists doubts. ", "rev-vdW-DF2": -0.09, "r²SCAN+rVV10": -0.32, "optB88-vdW": -0.29, "RPBE": 0.85}, {"member": "Si*, 14 in the cell, or 14.4 a nm²", "note": "Its own record lists doubts.", "rev-vdW-DF2": 0.3, "r²SCAN+rVV10": 0.32, "optB88-vdW": 0.25, "RPBE": 1.03}], "agreement": {"margin": 0.05, "all methods but RPBE": {"on_each_member's_sign": {"agree": 7, "disagree": 0}, "on_each_pair's_order": {"agree": 21, "disagree": 0}}, "all methods": {"on_each_member's_sign": {"agree": 3, "disagree": 4}, "on_each_pair's_order": {"agree": 20, "disagree": 1}}, "r²SCAN+rVV10 against rev-vdW-DF2": {"on_each_member's_sign": {"agree": 7, "disagree": 0}, "on_each_pair's_order": {"agree": 21, "disagree": 0}, "mean_difference": -0.14, "mean_absolute_difference_as_percent_of_the_mean_size": 13.2, "mean_absolute_difference_in_changes_between_members_as_percent_of_their_mean_size": 9.7}, "optB88-vdW against rev-vdW-DF2": {"on_each_member's_sign": {"agree": 7, "disagree": 0}, "on_each_pair's_order": {"agree": 21, "disagree": 0}, "mean_difference": 0.0914, "mean_absolute_difference_as_percent_of_the_mean_size": 14.7, "mean_absolute_difference_in_changes_between_members_as_percent_of_their_mean_size": 18.0}, "RPBE against rev-vdW-DF2": {"on_each_member's_sign": {"agree": 3, "disagree": 4}, "on_each_pair's_order": {"agree": 20, "disagree": 1}, "mean_difference": 1.21, "mean_absolute_difference_as_percent_of_the_mean_size": 109.3, "mean_absolute_difference_in_changes_between_members_as_percent_of_their_mean_size": 33.2}}}]}